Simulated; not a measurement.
{"formula": "Cd3ZnO4", "space_group": "Pmn2_1", "property": "point defect", "of": {"defect": "Al on Zn's site"}, "method": {"name": "HSE06 supercell at one k-point, with the atoms held where r²SCAN left them after a search in PBEsol, and corrected for its size", "program": "VASP 6.6.1, with our DFT code for the band gap and the permittivities, and pydefect 0.10.1 for the correction"}, "notes": ["Only the nearest neighbours are listed, so longer bonds may be left out.", "A shallow level's depth isn't the hybrid's own, since the model takes its mass and permittivity from the study in r²SCAN.", "The remaining notes are on the crystal's structure and ground state.", "The gap of an oxide of Zn, Cd, In or tetravalent Sn in r²SCAN is often half the real one."], "caution": "Some of these results are doubtful; see the notes after them.", "values": {"host_band_gap_eV": 1.3, "stable_charges": [1, 0], "further_charges_may_be_stable": true, "transition_levels": [{"charges": "+1/0", "above_valence_band_eV": 1.29, "below_conduction_band_eV": 0.01, "kind": "shallow donor"}]}, "structure": {"cell": {"a": 7.052, "b": 6.117, "c": 5.57}, "sites": [["Cd", "2a", 0, 0.1581, 0], ["Cd", "4b", 0.2477, 0.3307, 0.498], ["Zn", "2a", 0, 0.8292, 0.4963], ["O", "2a", 0, 0.1361, 0.6028], ["O", "2a", 0, 0.8259, 0.1433], ["O", "4b", 0.233, 0.6771, 0.6003]], "relaxed_in": "r²SCAN", "starting_structure": "a calculated one from the Alexandria database"}, "ground_state": {"method": "r²SCAN", "program": "our DFT code", "energy_above_hull_meV_per_atom": 62, "magnetic_order": "none"}, "notes_on_the_results": {"notes": ["Charges from +1 to −1 were calculated, in a supercell of 64 atoms whose images lie 10.9 Å apart. There, at one mean-value k-point, away from Γ, VASP relaxed ten defect structures with PBEsol, and then, with r²SCAN, the best at each charge that the defect held. A relaxation stops, often at its first step in the second functional, once it is predicted to gain under 4 meV more in the first or 8 meV in the second, and that gain is counted. One that runs out of steps may have up to 50 meV left. The size correction (after Kumagai and Oba) uses a static permittivity of 10.8 to 11.8 by axis, from our DFT code's perturbation theory with r²SCAN. That functional gives this crystal a direct gap of only 0.27 eV, so the permittivity is a rough one, from a coarse k-mesh that avoids the points of high symmetry.", "VASP then ran HSE06 on two of the defect's structures and on the perfect cell, with the atoms held. Those are the states that were stable in r²SCAN or might become so, and the hybrid hasn't tested any other charge. The valence-band top is the perfect cell's highest level, moved by r²SCAN's step from its k-point to the true top, and the gap of 1.3 eV is HSE06's by our DFT code.", "As the Fermi level rises through the gap, the defect's charge goes from +1 to 0. (+1/0) is shallow: no deeper state of its electron was found, and a hydrogen-like model with a calculated band mass of 0.11 free-electron masses binds it by roughly 0.012 eV. No negative state was found to be stable in the gap.", "Counting from the valence-band top, the study from r²SCAN's energies, in the same gap, has (+1/0) shallow, about 0.012 eV from the conduction-band bottom by a hydrogen-like model.", "At a charge of +1, it has 4 O at 1.80 Å, where Zn had 4 O at 1.97 Å.", "In HSE06 some of the charge is in a band at a charge of 0, so that state is left out.", "At a charge of −1 the extra electrons spread widely from each of the search's usual starting structures that settled in PBEsol, whose conduction band lies too low. So four distorted starting structures were relaxed again at a k-point where that band lies 0.90 eV higher. None gave a settled structure with those electrons localised in the gap. A DX centre isn't ruled out.", "These further numbers aren't settled. A state at a charge of 0 isn't counted, since some of the charge is in a band. If it is counted, then by HSE06's own states, at +1 and 0, (+1/0) lies 0.60 eV inside the conduction band. The energy of so spread an electron depends on the cell. At its one k-point, the perfect crystal's lowest empty level lies 0.97 eV above the conduction-band bottom, and the electron gains up to 0.14 eV by exchange with itself."], "on_the_method": {"known_error": "Twenty donors' levels were 0.13 eV from measured ones on average, but the eight deeper than 0.1 eV were 0.3 off and the worst 1.2."}}, "run_times": {"this_property": ["Our DFT code, r²SCAN single point (16 atoms, 48 k-points): 9 s on 4 vCPUs (AMD EPYC 9R45).", "Our DFT code, HSE06 single point (16 atoms, 64 k-points): 3.6 min on 16 vCPUs (AMD EPYC 7R43).", "Our DFT code, r²SCAN single point with band energies (16 atoms, 72 k-points, bands at 4 k-points): 23 s on 4 vCPUs (Intel Xeon 6975P-C).", "Our DFT code, r²SCAN DFPT permittivity and Born charges with their ground state (16 atoms, 36 k-points): 8.4 min on 4 vCPUs (AMD EPYC 9R45).", "Our DFT code, r²SCAN DFPT Γ-point phonons with their ground state (16 atoms, 36 k-points): 23 min on 16 vCPUs (AMD EPYC).", "pydefect, finite-size charge corrections, 10 runs: 2 to 3 s each on 4 vCPUs (AMD EPYC), summing to 22 s.", "Its runs, timed or not, include those on the perfect crystal, and the semilocal search for the defect's structures."]}}